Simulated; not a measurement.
{"material": "amorphous SiO₂/largely crystalline HfO₂ with an oxide layer of 75% Ta and 25% In", "family": "dipole layers between amorphous silica and largely crystalline hafnia", "design": {"dopant": "In", "codopant": "Ta", "share": 75}, "added_cations_1e14_per_cm2": {"In": 1.81, "Ta": 5.44}, "method": "Learned potentials made this structure. NEP89 quenched the two films, and PET-MAD relaxed them, and then, with every mass set to 25 u, melted the middle of the stack at 5000 K, held it at 3200 K for 4.5 ps, cooled it to 1400 K in 9 ps and then to 100 K, and relaxed it. r²SCAN at 500 eV (PAW, Γ point, dipole correction) then relaxed it for up to 12 steps, towards 0.12 eV/Å. Atoms tagged 0 stayed where the potentials put them, and those tagged 2 moved as one body. The undoped stacks' and crystalline oxides' values were calculated beforehand in the DFT code, with the same PAW files. A threshold shift is the vacuum step of a blank, which is the same stack with a layer of HfO₂, less this stack's.", "check_against_measurements": "This method missed its check: for six elements, differences between mean shifts were 0.32 V off, where 0.25 was allowed and predicting no change gives 0.44. That supports a large change's direction, and not its size. The other quantities are unchecked. No measured shift was compared for In.", "limits": "There is no silicon channel, gate metal or fixed charge, and the layer was put at the interface by hand. The potentials have no explicit long-range electrostatics. PET-MAD's energies favour large dipoles more than r²SCAN's do, so it probably exaggerates differences between layers. The slab's free faces can set its gap. The melt's height is fixed by an assumed volume for each oxide, which the added thickness mostly repeats.", "note": "This is one small glass. Its step scatters from glass to glass by 0.6 to 1.2 V, depending on the layer, so only the mean of many is a prediction. A state's shares are as the DFT code divides it among the atoms, and another division would give other shares.", "zero_of_the_shifts": "The blank only adds HfO₂ to HfO₂, which should shift nothing, yet its vacuum step lies 0.26 ± 0.05 V from that of the stack with no layer, for an unknown cause. So the zero of these shifts is unsure by about that much, and those from the blank were mostly more negative than the measured ones. This layer's mean shift is negative from the blank and positive from the stack with no layer, so the calculation doesn't show which way it moves a threshold.", "threshold_shift_of_all_cells_V": {"mean": -0.148, "standard_error": 0.063, "cells": 125, "mean_from_the_stack_with_no_layer": 0.108}, "r2SCAN": {"vacuum_step_hafnia_less_silica_eV": -1.31, "slab_gap_eV": 3.769, "highest_filled_state_shares": {"O": 0.94, "Si": 0.0, "Hf": 0.05, "Ta": 0.0, "In": 0.0}, "lowest_empty_state_shares": {"O": 0.36, "Si": 0.01, "Hf": 0.07, "Ta": 0.55, "In": 0.01}, "threshold_shift_V": 0.256, "largest_force_left_eV_per_angstrom": 0.115, "dopants": {"In": {"effective_coordination_number": 4.77, "oxygen_bond_angstrom": 2.116, "share_of_its_oxygens_on_Si": 0.18, "share_of_its_oxygens_on_Hf": 0.73}, "Ta": {"effective_coordination_number": 4.81, "oxygen_bond_angstrom": 1.909, "share_of_its_oxygens_on_Si": 0.16, "share_of_its_oxygens_on_Hf": 0.64}}, "Si_O_Si_bridges": 45, "oxygens_on_one_Si": 6, "O_O_bonds": 0}, "structure_from_the_learned_potentials": {"cell_angstrom": [10.5, 10.5, 30.0], "elements": "O Si O O O Si Si Si Si O O Si O O Si O O Si O O O Si O O O O O Si Si Si O O O O O Si O Si O Si O O O Si Si O O O Si Si O O Si O Si O O O O O O Si O O Si O O O O O O Si Hf O O Hf O Hf O Hf O O Hf O Hf O O O O O Hf Hf Hf O O Hf O O O Hf O Hf O Hf O O O O Hf Hf Hf Hf O Hf O O O Hf O O O O O Hf O Hf O O O O Hf O O O O Hf O O O O O Hf O O Ta O O Ta O O O O O O Ta Ta O O O O O Ta In O In O O O Ta O", "tags": "00010110100001111010110111100011010001011100000110011110100001100101011122221121112222111111222122112222111122111222211221212211111221112122221111111111111111111111111111", "positions_angstrom": [[9.705, 2.914, 5.468], [5.353, 4.503, 6.879], [2.316, 9.972, 5.993], [6.189, 3.523, 10.708], [0.91, 6.389, 7.809], [8.989, 6.206, 12.086], [5.622, 8.896, 11.074], [0.956, 6.766, 6.21], [1.304, 6.991, 13.174], [6.154, 0.969, 8.075], [7.594, 1.298, 5.907], [10.492, 2.656, 8.619], [0.578, 3.699, 7.523], [6.942, 8.496, 10.231], [4.807, 2.782, 11.142], [2.022, 4.922, 9.851], [1.726, 7.43, 10.117], [9.18, 1.547, 6.245], [5.376, 10.309, 10.373], [6.654, 5.392, 6.5], [1.061, 3.352, 11.798], [2.586, 8.478, 10.994], [1.204, 1.643, 8.997], [2.318, 9.948, 10.32], [7.095, 3.106, 18.687], [5.286, 2.22, 12.615], [9.252, 4.591, 12.147], [7.882, 5.614, 7.505], [3.874, 9.891, 6.53], [2.011, 6.292, 8.995], [10.24, 6.963, 12.752], [6.341, 6.12, 10.17], [5.508, 2.968, 6.362], [2.039, 5.694, 12.483], [10.183, 0.298, 5.896], [0.75, 9.684, 6.459], [4.953, 0.424, 5.827], [7.579, 7.115, 9.77], [9.308, 1.839, 7.844], [2.184, 4.478, 11.43], [10.39, 0.01, 10.651], [0.812, 0.646, 19.58], [0.666, 5.363, 5.387], [6.073, 1.426, 6.509], [3.725, 6.947, 6.692], [9.153, 5.271, 6.661], [5.13, 4.514, 8.5], [3.643, 3.819, 11.538], [9.964, 3.325, 11.47], [10.303, 4.247, 6.202], [4.221, 5.457, 6.235], [9.857, 3.406, 9.869], [1.053, 0.061, 9.479], [8.538, 9.783, 12.307], [6.318, 4.632, 9.579], [3.804, 10.355, 8.094], [9.237, 1.959, 11.956], [2.442, 7.147, 5.756], [4.506, 8.368, 6.455], [0.769, 9.697, 8.092], [0.193, 8.203, 5.993], [7.399, 9.447, 13.401], [5.108, 9.179, 16.232], [7.91, 7.113, 8.156], [4.909, 0.551, 9.044], [4.188, 8.141, 10.993], [7.689, 4.542, 8.727], [4.334, 1.891, 9.862], [3.37, 6.848, 8.288], [6.033, 9.008, 12.645], [8.936, 6.685, 10.521], [9.7, 0.396, 12.076], [0.955, 6.58, 24.175], [0.946, 2.578, 22.607], [0.954, 5.103, 22.791], [4.453, 1.326, 24.187], [6.752, 7.141, 16.789], [4.639, 7.704, 20.458], [2.704, 5.429, 24.607], [0.92, 7.582, 20.486], [8.606, 1.046, 19.142], [6.23, 3.808, 20.965], [6.202, 3.989, 23.081], [6.204, 0.177, 24.613], [0.951, 1.322, 24.187], [7.95, 10.356, 22.792], [6.259, 8.848, 20.977], [4.074, 8.926, 18.943], [9.747, 6.387, 20.728], [4.91, 6.267, 15.137], [1.086, 7.235, 16.75], [7.963, 7.533, 20.457], [7.953, 6.578, 24.177], [4.449, 7.826, 22.599], [0.953, 10.358, 22.785], [9.852, 9.992, 18.724], [2.701, 2.619, 24.561], [7.948, 2.579, 22.601], [3.289, 0.633, 17.807], [6.22, 4.965, 19.236], [6.205, 7.869, 24.555], [7.952, 1.327, 24.185], [4.454, 10.354, 22.798], [2.703, 3.987, 23.085], [6.013, 1.241, 20.564], [4.298, 0.883, 14.853], [2.601, 9.02, 20.998], [1.184, 8.864, 18.742], [6.202, 9.241, 23.083], [9.702, 9.243, 23.071], [4.5, 7.25, 16.751], [7.987, 1.878, 17.215], [10.383, 5.6, 16.637], [4.453, 6.574, 24.182], [2.696, 7.872, 24.552], [9.695, 2.623, 24.563], [7.948, 7.829, 22.592], [2.781, 5.132, 19.014], [7.456, 10.447, 16.856], [9.704, 5.434, 24.605], [4.452, 5.102, 22.792], [8.115, 8.668, 18.745], [9.703, 7.874, 24.542], [4.491, 2.522, 20.531], [4.449, 2.575, 22.602], [2.701, 9.24, 23.077], [2.764, 3.769, 20.988], [9.77, 8.998, 20.748], [9.585, 3.541, 20.663], [2.8, 6.533, 20.463], [7.668, 2.235, 20.464], [9.704, 0.179, 24.603], [6.203, 5.427, 24.605], [8.027, 5.831, 18.951], [2.767, 6.077, 17.195], [9.876, 4.962, 19.092], [2.698, 0.177, 24.606], [4.404, 3.842, 18.962], [7.952, 5.106, 22.79], [0.955, 7.828, 22.588], [6.2, 2.62, 24.556], [9.701, 3.991, 23.086], [2.72, 8.516, 16.433], [6.242, 6.384, 20.702], [5.83, 1.708, 14.36], [8.918, 2.217, 15.374], [1.317, 7.014, 14.772], [2.632, 10.141, 19.393], [0.749, 3.068, 15.113], [1.85, 0.349, 15.442], [8.258, 4.902, 14.954], [7.089, 0.414, 14.067], [10.087, 0.693, 16.974], [7.746, 8.513, 14.691], [7.865, 8.642, 16.754], [3.531, 10.217, 16.22], [0.812, 6.397, 18.801], [4.844, 6.387, 18.643], [9.265, 3.536, 17.534], [3.079, 1.128, 20.47], [7.58, 6.594, 12.721], [0.229, 1.24, 15.233], [6.829, 6.359, 14.578], [2.023, 8.322, 12.516], [1.08, 2.492, 20.455], [9.779, 8.472, 16.851], [6.384, 2.538, 15.908], [1.192, 3.881, 18.881], [9.682, 4.104, 15.762], [10.47, 0.42, 13.526]]}, "structure_after_r2SCAN": {"cell_angstrom": [10.5, 10.5, 30.0], "elements": "O Si O O O Si Si Si Si O O Si O O Si O O Si O O O Si O O O O O Si Si Si O O O O O Si O Si O Si O O O Si Si O O O Si Si O O Si O Si O O O O O O Si O O Si O O O O O O Si Hf O O Hf O Hf O Hf O O Hf O Hf O O O O O Hf Hf Hf O O Hf O O O Hf O Hf O Hf O O O O Hf Hf Hf Hf O Hf O O O Hf O O O O O Hf O Hf O O O O Hf O O O O Hf O O O O O Hf O O Ta O O Ta O O O O O O Ta Ta O O O O O Ta In O In O O O Ta O", "tags": "00010110100001111010110111100011010001011100000110011110100001100101011122221121112222111111222122112222111122111222211221212211111221112122221111111111111111111111111111", "positions_angstrom": [[9.705, 2.914, 5.468], [5.353, 4.503, 6.879], [2.316, 9.972, 5.993], [6.197, 3.534, 10.699], [0.91, 6.389, 7.809], [9.024, 6.186, 12.039], [5.613, 8.882, 11.047], [0.956, 6.766, 6.21], [1.334, 6.94, 13.112], [6.154, 0.969, 8.075], [7.594, 1.298, 5.907], [10.492, 2.656, 8.619], [0.578, 3.699, 7.523], [6.93, 8.504, 10.191], [4.834, 2.762, 11.117], [2.04, 4.899, 9.816], [1.713, 7.423, 10.115], [9.18, 1.547, 6.245], [5.358, 10.314, 10.385], [6.654, 5.392, 6.5], [1.074, 3.309, 11.76], [2.583, 8.471, 10.981], [1.204, 1.643, 8.997], [2.303, 9.949, 10.329], [7.292, 2.89, 18.542], [5.356, 2.152, 12.54], [9.286, 4.575, 12.119], [7.882, 5.614, 7.505], [3.874, 9.891, 6.53], [2.011, 6.292, 8.995], [10.268, 6.951, 12.703], [6.345, 6.127, 10.163], [5.508, 2.968, 6.362], [2.066, 5.663, 12.404], [10.183, 0.298, 5.896], [0.75, 9.684, 6.459], [4.953, 0.424, 5.827], [7.583, 7.122, 9.76], [9.308, 1.839, 7.844], [2.202, 4.428, 11.384], [10.349, -0.006, 10.568], [1.05, 0.442, 19.389], [0.666, 5.363, 5.387], [6.073, 1.426, 6.509], [3.725, 6.947, 6.692], [9.153, 5.271, 6.661], [5.13, 4.514, 8.5], [3.658, 3.776, 11.53], [9.973, 3.293, 11.454], [10.303, 4.247, 6.202], [4.221, 5.457, 6.235], [9.845, 3.402, 9.859], [1.054, 0.06, 9.462], [8.511, 9.738, 12.194], [6.319, 4.64, 9.573], [3.804, 10.355, 8.094], [9.24, 1.929, 11.94], [2.442, 7.147, 5.756], [4.506, 8.368, 6.455], [0.769, 9.697, 8.092], [0.193, 8.203, 5.993], [7.428, 9.368, 13.334], [5.212, 9.005, 15.946], [7.91, 7.113, 8.156], [4.909, 0.551, 9.044], [4.18, 8.129, 10.952], [7.689, 4.542, 8.727], [4.337, 1.899, 9.829], [3.37, 6.848, 8.288], [6.035, 8.941, 12.618], [8.951, 6.686, 10.488], [9.673, 0.35, 11.994], [1.201, 6.379, 23.998], [1.192, 2.377, 22.43], [1.2, 4.902, 22.614], [4.698, 1.125, 24.01], [6.887, 7.023, 16.681], [4.869, 7.499, 20.282], [2.95, 5.228, 24.43], [1.144, 7.379, 20.334], [8.824, 0.839, 19.011], [6.46, 3.612, 20.792], [6.448, 3.788, 22.904], [6.45, -0.023, 24.437], [1.197, 1.122, 24.01], [8.196, 10.156, 22.616], [6.486, 8.638, 20.789], [4.289, 8.682, 18.719], [9.965, 6.186, 20.573], [5.015, 6.078, 15.073], [1.244, 7.062, 16.676], [8.183, 7.315, 20.298], [8.199, 6.378, 24.001], [4.695, 7.626, 22.423], [1.198, 10.157, 22.609], [10.057, 9.802, 18.586], [2.947, 2.419, 24.384], [8.194, 2.378, 22.424], [3.484, 0.421, 17.605], [6.439, 4.766, 19.063], [6.451, 7.668, 24.378], [8.198, 1.127, 24.008], [4.7, 10.153, 22.621], [2.948, 3.787, 22.908], [6.249, 1.036, 20.425], [4.391, 0.802, 14.711], [2.853, 8.831, 20.809], [1.389, 8.648, 18.572], [6.448, 9.04, 22.906], [9.948, 9.043, 22.894], [4.627, 7.114, 16.655], [8.144, 1.683, 17.074], [10.521, 5.406, 16.612], [4.699, 6.373, 24.005], [2.942, 7.671, 24.375], [9.941, 2.423, 24.386], [8.194, 7.628, 22.416], [3.009, 4.928, 18.862], [7.546, 10.258, 16.784], [9.95, 5.233, 24.428], [4.698, 4.902, 22.615], [8.347, 8.467, 18.61], [9.949, 7.674, 24.365], [4.734, 2.312, 20.356], [4.695, 2.374, 22.425], [2.947, 9.039, 22.9], [3.002, 3.563, 20.806], [10.01, 8.806, 20.598], [9.826, 3.332, 20.497], [3.021, 6.331, 20.315], [7.897, 2.036, 20.314], [9.95, -0.021, 24.426], [6.449, 5.227, 24.429], [8.242, 5.625, 18.776], [2.941, 5.907, 17.06], [10.097, 4.759, 18.916], [2.944, -0.024, 24.429], [4.632, 3.632, 18.783], [8.198, 4.906, 22.613], [1.201, 7.628, 22.412], [6.446, 2.419, 24.379], [9.947, 3.79, 22.909], [2.838, 8.338, 16.289], [6.462, 6.17, 20.539], [5.922, 1.655, 14.284], [9.038, 2.092, 15.23], [1.37, 6.853, 14.701], [2.86, 9.928, 19.192], [0.881, 2.913, 14.969], [1.942, 0.166, 15.255], [8.39, 4.794, 14.899], [7.147, 0.329, 14.015], [10.188, 0.516, 16.809], [7.875, 8.429, 14.585], [8.047, 8.49, 16.624], [3.647, 10.034, 15.993], [1.038, 6.186, 18.687], [5.028, 6.173, 18.507], [9.45, 3.324, 17.396], [3.322, 0.918, 20.255], [7.609, 6.549, 12.672], [0.342, 1.089, 15.082], [6.932, 6.216, 14.531], [2.051, 8.297, 12.512], [1.313, 2.289, 20.274], [9.959, 8.315, 16.693], [6.519, 2.422, 15.847], [1.416, 3.671, 18.696], [9.835, 3.954, 15.643], [10.512, 0.283, 13.39]]}, "run_times": ["melt and quench of 2 cells with the learned potential PET-MAD, 64 runs (170 atoms): 2,376 to 5,275 s each on 4 vCPUs (AMD EPYC, Intel Xeon).", "r²SCAN relaxation, 128 runs (170 atoms): 103 to 959 s each on 16 vCPUs (AMD EPYC, Intel Xeon).", "HSE06 single point, 4 runs (170 atoms): 453 to 756 s each on 16 vCPUs (AMD EPYC, Intel Xeon)."]}